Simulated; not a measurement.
{"formula": "TlPb3S4", "space_group": "Pmmm", "property": "relaxed structure and formation energy", "method": {"name": "r²SCAN+rVV10", "program": "dft"}, "notes": ["A learned potential took the relaxation's first steps, and DFT finished it. No distortion of lower symmetry was looked for, except any that an order of spins or orbitals brings, so the crystal may be unstable against one.", "The values with spin–orbit coupling rest on a further run, with no atom moved. All the others leave it out. In our tests on four compounds of Pb, formation energies lay 0.12 eV per atom below measured enthalpies on average without the coupling, and 0.03 below with it.", "The hull is built from a list of measured and predicted phases of these elements, in the same method. Most of those were relaxed by a learned potential and then loosely by DFT, which in a few left the potential's cell as it was.", "Without spin–orbit coupling, which lowers free atoms of Tl, Pb, Bi and Po, the cohesive energy is too high.", "The states at the Fermi level are averaged over about 0.1 eV.", "A label such as Pb1 counts that element's sites, in the structure's order.", "The formation energy is relative to hcp Tl, fcc Pb and orthorhombic S₈.", "Our list of phases has no other structure of this formula, so none was compared."], "values": {"formation_energy_eV_per_atom": -0.565, "energy_above_hull_meV_per_atom": 21, "cohesive_energy_eV_per_atom": 3.56, "band_gap_eV": 0.0, "states_at_fermi_level_per_eV_per_atom": 0.22, "unenhanced_sommerfeld_coefficient_mJ_per_K2_per_mol_of_atoms": 0.53, "density_g_per_cm3": 7.7, "volume_Å3_per_atom": 25.72, "magnetic_order": "none", "formation_energy_with_spin_orbit_eV_per_atom": -0.462, "band_gap_with_spin_orbit_eV": 0.0, "states_at_fermi_level_with_spin_orbit_per_eV_per_atom": 0.23, "dimensions_of_bonding": 3, "is_polar": false, "nearest_neighbours_Å": {"Pb–S": 2.94, "Tl–S": 2.94}, "neighbours": {"Tl": "6 S (2 at 2.94 and 4 at 2.98 Å) [TlS₆ octahedron]", "Pb1": "6 S at 2.94 Å [PbS₆ octahedron]", "Pb2": "6 S (2 at 2.94 and 4 at 2.96 Å) [PbS₆ octahedron]", "S1": "2 Tl at 2.94 Å and 4 Pb at 2.96 Å", "S2": "6 Pb (2 at 2.94 and 4 at 2.96 Å)", "S3": "4 Pb at 2.94 Å and 2 Tl at 2.98 Å"}, "lowest_mixture_of_other_formulas": [{"formula": "PbS", "space_group": "Fm-3m", "share_of_atoms": 0.75, "formation_energy_eV_per_atom": -0.671, "structure_is_from": "the Materials Project"}, {"formula": "TlS", "space_group": "I4/mcm", "share_of_atoms": 0.25, "formation_energy_eV_per_atom": -0.329, "structure_is_from": "the Materials Project"}], "energy_above_that_mixture_meV_per_atom": 21}, "structure": {"cell": {"a": 4.19, "b": 5.874, "c": 8.357}, "sites": [["Tl", "1a", 0, 0, 0], ["Pb", "1c", 0, 0, 0.5], ["Pb", "2t", 0.5, 0.5, 0.2496], ["S", "1e", 0, 0.5, 0], ["S", "1g", 0, 0.5, 0.5], ["S", "2s", 0.5, 0, 0.2539]], "relaxed_in": "r²SCAN+rVV10", "before_relaxation": {"source": "a calculated one from the Alexandria database", "space_group": "Pmmm", "cell": {"a": 4.229, "b": 5.926, "c": 8.481}, "sites": [["Tl", "1a", 0, 0, 0], ["Pb", "1c", 0, 0, 0.5], ["Pb", "2t", 0.5, 0.5, 0.2503], ["S", "1e", 0, 0.5, 0], ["S", "1g", 0, 0.5, 0.5], ["S", "2s", 0.5, 0, 0.2553]]}}, "notes_on_the_results": {"notes": ["Through its 6 S, Tl shares edges with 2 Tl and 10 Pb, and corners with 2 Tl (Tl–S–Tl 180°) and 4 Pb. Through its 6 S, Pb1 shares edges with 2 Tl and 10 Pb, and corners with 4 Tl and 2 Pb (Pb–S–Pb 180°). Through its 6 S, Pb2 shares edges with 4 Tl and 8 Pb, and corners with 6 Pb (Pb–S–Pb 179 to 180°).", "The relaxed crystal is itself among the listed phases, one from Alexandria.", "No lower state came from starting with parallel or opposed spins."], "on_the_method": {"known_error": "On compounds with a large volume per atom in our tests, it missed measured formation enthalpies by 0.06 eV per atom and volumes by 1.7% on average. Its competing phases and elements may have used any of our builds. Put on one zero, their energies agreed within 0.13 meV per atom in nine of ten, but about one magnetic run in fifty ended in another state."}}, "run_times": {"relaxation_and_ground_state": ["The learned potential PET-MAD, first guess at the structure, which DFT may not use (8 atoms): 12 s on 4 vCPUs (Intel Xeon).", "r²SCAN+rVV10 single point, 7 runs (8 atoms): from 4 s (144 k-points, light settings) to 15 s (210 k-points, light settings) on 4 vCPUs, summing to 67 s.", "r²SCAN+rVV10 single point, 3 runs (16 atoms, spin-polarised, light settings): from 5 s (72 k-points) to 10 s (105 k-points) on 16 vCPUs, summing to 23 s.", "r²SCAN+rVV10 single point (16 atoms, 72 k-points, spin-polarised, light settings): 3 s on one H100 GPU.", "r²SCAN+rVV10 relaxation, 2 runs (8 atoms): 23 s (420 k-points, 4 steps) and 27 s (200 k-points, 7 steps) on 4 vCPUs (Intel Xeon 6975P-C).", "r²SCAN+rVV10 single point with band energies (8 atoms, 210 k-points, bands at 204 k-points): 7 s on 16 vCPUs (AMD EPYC).", "r²SCAN+rVV10 single point with density of states (8 atoms, 108 k-points, 864-point k-mesh for the density of states): 7 s on 16 vCPUs (AMD EPYC).", "r²SCAN+rVV10+SOC single point with density of states (8 atoms, 108 k-points, 864-point k-mesh for the density of states): 4 s on one H100 GPU.", "Together these used 18 vCPU-minutes and 7 s of an H100."]}}